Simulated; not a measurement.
{"formula": "La5Ni2Cu", "space_group": "I4/mcm", "property": "plasma frequency and Fermi velocity", "method": {"name": "r²SCAN", "program": "The DFT code and BoltzTraP2 26.3.1", "known_error": "In our tests on 28 metals, its plasma frequencies missed the measured ones by 13% in the median and were mostly too high, most of all in the magnets Fe and FeSn, at 1.7 and 2.6 times the measured."}, "notes": ["BoltzTraP2 interpolated the bands from 2326 irreducible k-points. The sums over the Fermi surface are at 300 K, without spin–orbit coupling. The plasma frequency is Drude's, unscreened. All electrons are taken to have one mean free path λ, which isn't calculated. Correlations that make electrons heavier are left out.", "These are the figures of the magnetic order that is given, and can change much with that order."], "caution": "The crystal's structure or ground state is in some doubt; see the notes after the results.", "values": {"plasma_frequency_eV": 2.34, "rms_fermi_velocity_1e5_m_per_s": 2.56, "resistivity_times_mean_free_path_1e-16_ohm_m2": 25.5, "lowest_plasma_frequency_eV": 2.31, "highest_plasma_frequency_eV": 2.4, "resistivity_times_mean_free_path_along_best_axis_1e-16_ohm_m2": 25.5, "resistivity_times_mean_free_path_along_worst_axis_1e-16_ohm_m2": 25.5, "spin_polarisation_of_current_percent": -1}, "structure": {"cell": {"a": 8.028, "c": 13.067}, "sites": [["La", "4c", 0, 0, 0], ["La", "16l", 0.1615, 0.6615, 0.1408], ["Ni", "8h", 0.383, 0.883, 0], ["Cu", "4a", 0, 0, 0.25]], "relaxed_in": "r²SCAN", "starting_structure": "a calculated one from the Alexandria database"}, "ground_state": {"method": "r²SCAN", "program": "dft", "energy_above_hull_meV_per_atom": 55, "magnetic_order": "ferromagnetic"}, "notes_on_the_results": {"notes": ["The plasma frequency is 2.31 eV in the ab plane and 2.40 along c, with a root mean square of 2.34.", "The mean plasma frequency is 1.65 eV for the majority spin and 1.66 eV for the minority spin, which add in squares. In these sums the two spins have 0.40 and 0.44 states per eV and atom, with root-mean-square velocities of 2.62 and 2.50 × 10⁵ m/s. With one relaxation time, the current's spin polarisation is 1%, in favour of the minority spin.", "The remaining notes are on the crystal's structure and ground state.", "DFT often gives a metal weak moments that the real one lacks, so this one's may not be real."]}, "run_times": {"this_property": ["r²SCAN single point with band energies, 18 runs (16 atoms, 6×6×6 k-mesh, spin-polarised): from 49 s (bands at 27 k-points) to 4.4 min (bands at 320 k-points) on 16 vCPUs, summing to 40 min.", "BoltzTraP2, band interpolation and Boltzmann transport, 6 runs (16 atoms): from 4 s (23 bands, 59 irreducible k-points) to 49 s (24 bands, 2,326 irreducible k-points) on 4 vCPUs, summing to 84 s.", "Together these used 11 vCPU-hours."]}}